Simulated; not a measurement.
{"formula": "RbNa2AuO2", "space_group": "Pnnm", "property": "Bader charges", "method": {"name": "r²SCAN, with Bader's analysis of the density", "program": "our DFT code", "known_error": "In our tests on over 100 crystals, our DFT code's and VASP's mean charges of an element differed by 0.01 e in the median, and by about 0.3 e at most, in perchlorates, where our DFT code's match a calculation with all the electrons."}, "notes": ["A Bader charge is not an oxidation state: in a salt it's usually smaller, and in an alloy it also counts how the atoms share the space.", "Our own script averages the atoms' charges, and gives any maximum of the density on a bond between two like atoms of a non-metal or metalloid to those atoms.", "The values leave out spin–orbit coupling.", "The remaining notes are on the crystal's structure and ground state.", "In our tests on compounds of Rh, Ir, Pd, Pt or Au with oxygen or a halogen, the gap in r²SCAN was typically 30 to 50% narrower than HSE06's, which may itself be too wide.", "With spin–orbit coupling a gap in r²SCAN is usually too narrow, so it needn't be nearer the real one than the gap without."], "structure": {"cell": {"a": 5.631, "b": 9.89, "c": 4.046}, "sites": [["Rb", "2a", 0, 0, 0], ["Na", "4g", 0.4334, 0.2267, 0], ["Au", "2c", 0, 0.5, 0], ["O", "4g", 0.2249, 0.658, 0]], "relaxed_in": "r²SCAN", "starting_structure": "a measured one from the Crystallography Open Database"}, "values": {"mean_charges_e": {"Rb": 0.79, "Na": 0.86, "Au": 0.06, "O": -1.28}, "mean_basin_volumes_Å3": {"Rb": 25.8, "Na": 9.2, "Au": 31.4, "O": 18.6}}, "ground_state": {"method": "r²SCAN", "program": "our DFT code", "energy_above_hull_meV_per_atom": 0, "magnetic_order": "none"}, "run_times": {"this_property": ["Our DFT code, r²SCAN single point with Bader charges (12 atoms, 168 k-points): 16 s on 4 vCPUs (AMD EPYC)."]}}